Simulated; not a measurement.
{"formula": "Ar", "space_group": "P6_3/mmc", "property": "refractive index and optical absorption", "method": {"name": "r²SCAN+rVV10 by independent particles, moved to HSE06's gap, without excitons, local fields, phonons or spin–orbit coupling", "program": "dft", "known_error": "In our tests on three crystals of molecules or rare-gas atoms the refractive index was 6 to 9% too high, partly because their relaxed cells are denser than the measured ones."}, "notes": ["The onsets rest on HSE06's gap, which is too narrow in such crystals, and leave out excitons, which lower a real edge and so take back much of that error, or reverse it. In our two tests, that gap lay 0.3 and 0.4 eV above the measured edge of absorption.", "The remaining notes are on the crystal's structure and ground state.", "In a crystal of molecules, the gap in r²SCAN+rVV10 was typically 35 to 45% narrower than by G₀W₀ in our tests."], "caution": "Some of these results are doubtful; see the notes after them.", "values": {"refractive_index_at_long_wavelengths": 1.36, "electronic_permittivity": 1.86, "refractive_index_at_589_nm": 1.37, "birefringence_at_long_wavelengths": 0.0, "birefringence_at_589_nm": 0.0, "abbe_number": 100, "onset_of_direct_absorption_at_1_per_μm_eV": 10.41, "onset_above_band_gap_eV": 0.0, "onset_of_direct_absorption_at_10_per_μm_eV": 10.91, "direct_absorption_at_589_nm_per_μm": 0, "efficiency_of_an_ideal_solar_cell_0.5_μm_thick_by_direct_absorption_percent": 0.0}, "measured": ["Measured on Ar (solid): electronic permittivity 1.66 (low-frequency optical dielectric constant of bulk solid).", "Measured on Ar (Fm-3m): electronic permittivity 1.66.", "Measured on Ar (solid, Fm-3m): refractive index 1.29 (at 488 nm, 60 K).", "Measured on Ar (solid, Fm-3m): refractive index 1.291 (at 589 nm, 20 K).", "Measured on Ar (solid, Fm-3m): refractive index 1.29 (20 K)."], "structure": {"cell": {"a": 3.666, "c": 5.987}, "sites": [["Ar", "2c", "1/3", "2/3", 0.25]], "relaxed_in": "r²SCAN+rVV10", "starting_structure": "a calculated one from the Materials Project"}, "ground_state": {"method": "r²SCAN+rVV10", "program": "dft", "energy_above_hull_meV_per_atom": 0, "magnetic_order": "none"}, "notes_on_the_results": {"notes": ["Every transition is moved up by 0.88 eV, which makes the least direct gap 10.40 eV, as in HSE06. That is also its band gap.", "The transition across r²SCAN+rVV10's least direct gap, at Γ, is allowed: its Kane energy 2|p|²/m is 8.78 eV, as a mean over polarisations. That is summed over the 3 transitions within about 0.03 eV of the lowest.", "Up to 17 eV, the mean ε₂, smoothed by 0.1 eV, has peaks of 3.5 at 15.7 eV and 3.6 at 16.8 eV.", "Spin–orbit coupling, which is left out, narrows the band gap by 0.06 eV, and may move the onsets by as much."]}, "run_times": {"this_property": ["HSE06 single point with band energies (2 atoms, 100 k-points, bands at 3 k-points): 9 s on 16 vCPUs (Intel Xeon).", "r²SCAN+rVV10 single point with independent-particle optics (2 atoms, 320 k-points, 27 bands, k·p interpolation between the k-points): 11 s on 4 vCPUs (Intel Xeon).", "r²SCAN+rVV10 single point with independent-particle optics (2 atoms, 320 k-points, 1 k-point for the optics, 12 empty bands): 5 s on 4 vCPUs (Intel Xeon).", "Together these used 3.5 vCPU-minutes."]}}